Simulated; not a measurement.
{"formula": "La2Pt3CuSb4", "space_group": "P-4m2", "property": "vacancy", "of": {"defect": "Cu vacancy", "charge": 0}, "method": {"name": "r²SCAN supercell, relaxed in a fixed cell", "program": "dft", "known_error": "In 25 pure metals the vacancy's energy was 0.3 eV from the measured one on average and up to 1.1 eV off; no alloy or metallic compound was checked, and of magnetic compounds only two oxides, whose O vacancies were 0.3 and 0.9 eV too high."}, "notes": ["The values leave out spin–orbit coupling."], "values": {"formation_energy_with_its_atom_put_in_its_element_eV": null, "element_as": null, "change_of_net_moment_muB": null}, "structure": {"cell": {"a": 4.673, "c": 10.437}, "sites": [["La", "2g", 0, 0.5, 0.2377], ["Pt", "1a", 0, 0, 0], ["Pt", "2g", 0, 0.5, 0.6242], ["Cu", "1b", 0.5, 0.5, 0], ["Sb", "1c", 0.5, 0.5, 0.5], ["Sb", "1d", 0, 0, 0.5], ["Sb", "2g", 0, 0.5, 0.8752]], "relaxed_in": "r²SCAN", "starting_structure": "a calculated one from the Alexandria database"}, "ground_state": {"method": "r²SCAN", "program": "dft", "energy_above_hull_meV_per_atom": 66, "magnetic_order": "none"}, "notes_on_the_results": {"notes": ["Its energy isn't settled. The crystal itself has a lower form, into which the defect lets it relax. With the atom put back, the supercell of 50 atoms relaxes to 15 meV per atom under the crystal, or 0.75 eV in all. There Cu has moved furthest, by 0.37 Å, and to within 0.1 Å the space group is Pm. In a supercell of 50 atoms that repeats every 10.4 Å, the calculation gave 0.03 eV for the vacancy, against fcc Cu (space group Fm-3m). The vacancy is set against the supercell relaxed without it, which lies 0.75 eV under the undistorted crystal. A lone vacancy's energy in this crystal may be very different, so nothing here counts as a value. A learned potential (PET-OMat) finds the crystal itself ready to distort, as DFT does, so DFT started from the undistorted crystal. Other minima weren't looked for, and one may be lower."]}, "run_times": {"this_property": ["The learned potential PET-OMat, relaxations of a supercell with a vacancy (49 atoms, 1 defect position): 33 s on 16 vCPUs (Intel Xeon).", "r²SCAN relaxation in a fixed cell, 2 runs (18 k-points): 96 s (49 atoms, 7 steps) and 2.1 min (50 atoms, 5 steps) on 16 vCPUs.", "r²SCAN single point, 4 runs: from 71 s (49 atoms, 18 k-points, spin-polarised) to 8.4 min (49 atoms, 144 k-points) on 16 vCPUs, summing to 14 min.", "r²SCAN single point, 2 runs (10 atoms): 58 s (90 k-points) and 5.6 min (720 k-points) on 4 vCPUs (Intel Xeon).", "Together these used 5.4 vCPU-hours.", "Its runs, timed or not, include those on the perfect crystal, but not any shared ones behind its element's energy."]}}